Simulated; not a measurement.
{"formula": "Na2CuCrF7", "space_group": "Pnma", "property": "surface energy and band edges", "of": {"face": "(1 0 0)", "termination": "2 F, with F at 0.34 Å, Cr at 1.21 Å, half a plane of Na at 1.33 Å, F at 2.12 Å, 2 F at 2.38 Å, Na2Cu2F2 at 3.89 Å, 2 F at 5.15 Å and 2 F at 5.41 Å beneath it as cut"}, "method": {"name": "r²SCAN+U (U = 1 eV on Cr) on a slab, with HSE06 for the band edges that are marked so", "program": "dft"}, "notes": ["The cut isn't flat, but goes round some atoms.", "The cut breaks 34.0 Na–F (2.38 to 2.72 Å) and 7.5 Cu–F (2.19 Å) bonds per nm², for the two new faces together.", "With a U, the d or f electrons at a face may have several states, and no other was sought.", "The slab is bare and stoichiometric. A learned potential (PET-OMat) chose its cut and starting positions, from which r²SCAN+U relaxed it, with its middle held.", "The remaining notes are on the crystal's structure and ground state.", "r²SCAN+U can choose the wrong magnetic order, or give one to a crystal that really has none."], "caution": "Some of these results are doubtful; see the notes after them.", "structure": {"cell": {"a": 10.31, "b": 7.033, "c": 7.535}, "sites": [["Na", "4a", 0, 0, 0], ["Na", "4c", 0.2509, 0.25, 0.2814], ["Cu", "4b", 0, 0, 0.5], ["Cr", "4c", 0.2391, 0.25, 0.7874], ["F", "4c", 0.0035, 0.25, 0.4058], ["F", "4c", 0.1552, 0.25, 0.0167], ["F", "4c", 0.3278, 0.25, 0.5608], ["F", "8d", 0.1223, 0.0494, 0.7333], ["F", "8d", 0.1469, 0.5453, 0.3506]], "relaxed_in": "r²SCAN+U (U = 1 eV on Cr)", "starting_structure": "a calculated one from the Materials Project", "slab": {"atoms": 176, "thickness_A": 20.6, "surface_cell": {"a": 10.31, "b": 10.3, "gamma": 86.1}}}, "values": {"surface_energy_J_per_m2": null, "ionisation_energy_eV": null, "electron_affinity_eV": null}, "ground_state": {"method": "r²SCAN+U", "program": "dft", "energy_above_hull_meV_per_atom": 8, "magnetic_order": "antiferromagnetic"}, "notes_on_the_results": {"notes": ["The slab, or the cell that it's set against, may not have kept the crystal's state of spins and orbitals, since the slab has under a quarter of that cell's gap. So its figures are unreliable, and none is given as a value.", "The remaining notes are on the crystal's structure and ground state.", "In its magnetic order, a distortion shifts atoms by up to 0.02 Å, which is averaged out in the structure that is given.", "The crystal has moments on Cu, which has no U, and in our tests on such compounds the gap in r²SCAN+U was typically a third of HSE06's."], "on_the_method": {"known_error": "None applies, since it gives no value."}}, "run_times": {"this_property": ["The learned potential PET-OMat, first guess at the structure, which DFT may not use (88 atoms): 21 s on 4 vCPUs (AMD EPYC).", "The learned potential PET-OMat, screening and relaxations of candidate slabs, 7 runs: from 12 s (at most 96 atoms) to 16 min (at most 200 atoms, 5 faces) on 16 vCPUs (AMD EPYC), summing to 48 min.", "r²SCAN+U relaxation in a fixed cell, 7 runs (spin-polarised, cell with vacuum): from 3.1 min (88 atoms, 4 k-points, 10 steps) to 36 min (176 atoms, 9 k-points, 6 steps) on 16 vCPUs, summing to 1.8 h.", "r²SCAN+U relaxation in a fixed cell, 5 runs (264 atoms, spin-polarised, cell with vacuum): from 26 min (4 k-points, 7 steps) to 35 min (6 k-points, 6 steps) on 32 vCPUs (Intel Xeon), summing to 2.6 h.", "r²SCAN+U single point, 27 runs (spin-polarised): from 44 s (88 atoms, 4 k-points, cell with vacuum) to 39 min (264 atoms, 6 k-points, cell with vacuum) on 16 vCPUs, summing to 5.2 h.", "r²SCAN+U single point, 3 runs (spin-polarised, cell with vacuum): from 24 min (176 atoms, 36 k-points) to 43 min (264 atoms, 16 k-points) on 32 vCPUs (Intel Xeon), summing to 1.7 h.", "r²SCAN+U single point with band energies, 2 runs (264 atoms, 6 k-points, bands at 14 k-points, spin-polarised, cell with vacuum): 30 to 51 min each on 32 vCPUs (Intel Xeon).", "r²SCAN+U single point with band energies, 6 runs (spin-polarised): from 20 s (88 atoms, 4 k-points, bands at 1 k-point) to 62 min (264 atoms, 4 k-points, bands at 14 k-points, cell with vacuum) on 16 vCPUs, summing to 3.1 h.", "HSE06 single point with band energies (88 atoms, 4 k-points, bands at 2 k-points, spin-polarised): 1.8 min on 32 vCPUs (AMD EPYC).", "HSE06 single point, out of memory, 4 runs (176 atoms, 4 k-points, spin-polarised, cell with vacuum): 67 s to 3.9 min each on 16 vCPUs, summing to 11 min.", "HSE06 single point (88 atoms, 4 k-points, spin-polarised, cell with vacuum): 22 min on 16 vCPUs (Intel Xeon).", "Together these used 363 vCPU-hours.", "These runs were for 9 cuts of its faces together."]}}